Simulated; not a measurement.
{"step": "O–H → H on another O, sought towards the channel's middle, in a cell of charge +1", "site": "one of the stack's own O atoms", "place": "2.0 Å into the amorphous Al₂O₃ from interface 1, amorphous InGaZnO₄ under amorphous Al₂O₃", "stack": "amorphous Al₂O₃ on amorphous InGaZnO₄", "series": ["a proton's hop in amorphous Al₂O₃, towards the channel's middle, in a stack of amorphous Al₂O₃ on amorphous InGaZnO₄, by its depth at interface 1, amorphous InGaZnO₄ under amorphous Al₂O₃"], "model": "The clean cell has 270 atoms and is 11.0 × 11.0 Å in the plane. It repeats 14 Å of amorphous InGaZnO₄ and 11 Å of amorphous Al₂O₃, with no vacuum. The periodic stack has 14 Å of amorphous InGaZnO₄ and 11 Å of amorphous Al₂O₃, with two abrupt interfaces and no hydrogen. Both glasses were melted and quenched together, with walls to keep their cations from mixing, on the learned potential NEP89, and then annealed on the learned potential PET-MAD, while a restraint kept the layers from polarising along the normal. This one was chosen from 8 that r²SCAN relaxed, by their energies, gaps, built-in fields and odd coordinations. r²SCAN aged it by keeping whichever of 630 local disturbances lowered it, and relaxed its atoms and its period at a fixed area. The disorder of so small a cell leaves a built-in field of about 0.4 V/nm in the amorphous InGaZnO₄, in r²SCAN. It is one model of many possible local structures.", "method": "Plane-wave PAW DFT in our DFT code, with waves that fade out about a cutoff of 510 eV and end at 561, the one k-point (¼, ¼, ¼) and 0.01 eV of Gaussian smearing. A model of springs sketched routes for this step, with its possible partners and the sides from which they meet. A learned potential followed those, and proposed 2 routes. The meta-GGA r²SCAN took a single point at each one's top, and relaxed the ends of each, with all atoms free in a fixed lattice. It ran a climbing-image nudged elastic band of five inner images on 1 of them. The screened hybrid HSE06 then relaxed that route's ends and band again. The values in the double range-separated hybrid HISS are single points on HSE06's structures. A charge's periodic images are removed by this study's own solution of Komsa and Pasquarello's model for layered dielectrics. A band edge is the bulk's in the same functional, lined up by the potential in its layer. Every functional's start, top and end were solved with a search for lower electronic states. This is one step at one site of one model, and another mechanism can be lower. The energies have no vibrations, tunnelling or temperature.", "known_errors": "Against 10 measured activation energies of H₂'s reaction with dangling bonds and of the H's loss, with zero-point terms, HSE06 was 0.35 eV off on average (16% of their size). That missed our marks, but beat predicting no change between like cases. The others' mean misses were: HISS 0.36 eV (17%), r²SCAN 0.39 eV (18%). At the Si and Ge of a channel, its barriers counted from H₂ in the gas were on average 0.33 eV too low (21%), and its energies to free an H atom 0.48 eV too high (18%). Some of the measured barriers count from H₂ dissolved in the oxide, which could move that first error by 0.1 eV (6%) either way. Those are all in Si, SiGe, SiC or SiO₂, and no other material's, passivant's or step's energy was checked. In 162 cases drawn at random, a wider search from another seed found a top over 0.1 eV lower in r²SCAN for 11, by up to 1.05 eV (65% of its barrier). In 124 cases, VASP's r²SCAN barrier on the same structures differed by 0.01 eV on average (0.9%).", "conventions": "The reaction energy is the end's less the start's. Each is this route's own local minimum, with the reactants or the products side by side, and their lowest form can lie well under it. Atoms keep their numbers in the clean stack, but for added ones and the site's own H, which follow those, and z runs across the layers. Each near atom is given in one periodic image, so a bond may cross the cell's edge. An IAO charge is an atom's charge in our DFT code's intrinsic atomic orbitals. This thin cell's gap is wider than the bulk's, so it can hold a carrier on atoms that it would leave in a thick layer.", "bonds_in_HSE06": {"broken": ["Zn44–O264", "O122–H271"], "formed": ["In25–O122", "Zn44–O104", "O225–H271"]}, "barrier_eV": {"HSE06": 0.11, "HISS": 0.15, "r²SCAN": 0.09}, "reverse_barrier_eV": {"HSE06": 0.4, "HISS": 0.48, "r²SCAN": 0.4}, "reaction_energy_eV": {"HSE06": -0.29, "HISS": -0.32, "r²SCAN": -0.3}, "agreement_of_the_functionals": {"spread_of_the_barrier": "0.06 eV, or 55% of HSE06's barrier", "all_give_the_reaction_energy_one_sign": true}, "paths": {"HSE06": {"distance_along_it_angstrom": [0.0, 0.49, 0.9, 1.3, 1.66, 1.97, 2.41], "uncorrected_energy_eV": [0.0, 0.11, -0.08, -0.21, -0.25, -0.25, -0.26], "lengths_angstrom": {"In25–O122": [2.66, 2.51, 2.38, 2.26, 2.22, 2.21, 2.2], "Zn44–O104": [2.63, 2.67, 2.67, 2.67, 2.63, 2.42, 2.23], "Zn44–O264": [2.12, 2.11, 2.12, 2.15, 2.22, 2.43, 2.81], "O122–H271": [1.0, 1.2, 1.59, 1.87, 2.05, 2.13, 2.2], "O225–H271": [1.57, 1.21, 1.0, 0.97, 0.97, 0.98, 0.99]}}, "r²SCAN": {"distance_along_it_angstrom": [0.0, 0.26, 0.52, 0.94, 1.46, 1.91, 2.34], "uncorrected_energy_eV": [0.0, 0.03, 0.1, -0.08, -0.23, -0.25, -0.27], "lengths_angstrom": {"In25–O122": [2.66, 2.58, 2.51, 2.38, 2.25, 2.22, 2.22], "Zn44–O104": [2.54, 2.57, 2.58, 2.58, 2.57, 2.39, 2.21], "Zn44–O264": [2.14, 2.13, 2.12, 2.14, 2.2, 2.42, 2.79], "O122–H271": [1.01, 1.04, 1.21, 1.6, 1.97, 2.12, 2.2], "O225–H271": [1.56, 1.46, 1.21, 1.01, 0.97, 0.98, 1.0]}}}, "hydrogen's_vibrations_in_r²SCAN": {"moving_atoms_with_all_others_held": ["H271"], "harmonic_modes_per_cm": {"start": [950, 1190, 2745], "top": ["684i", 1410, 1463], "end": [1011, 1203, 3048]}, "zero_point_energy_to_add_eV": {"barrier": {"H": -0.125, "D": -0.088}, "reverse_barrier": {"H": -0.148, "D": -0.105}, "reaction_energy": {"H": 0.023, "D": 0.017}}}, "rates": {"about": "Estimates as (kT/h) exp(−barrier/kT), with any zero-point term above, and with no entropy or tunnelling. They are for atoms that already lie as at that end, so the supply of a reactant isn't in them. A barrier under 0.15 eV has none, nor has a path with no top between its ends, or an end that is held or that lies over a dip. The isotope ratio is from the harmonic partition functions of the modes above. An error of 0.1 eV is a factor of 18 at 125 °C, and of 6 at 400 °C.", "reverse at 125 °C": {"log10_per_second": {"HSE06": 9.7, "HISS": 8.7, "r²SCAN": 9.7}, "spread_in_decades": 1.0, "rate_over_that_with_D_for_every_moving_H": 3.7}, "reverse at 400 °C": {"log10_per_second": {"HSE06": 11.3, "HISS": 10.7, "r²SCAN": 11.3}, "spread_in_decades": 0.6, "rate_over_that_with_D_for_every_moving_H": 2.3}}, "electrons_in_HSE06": {"gap of amorphous InGaZnO₄, eV": 2.62, "start": {"iao_charges": {"H271": 0.38, "O122": -0.79, "O225": -0.81}}, "top": {"iao_charges": {"H271": 0.37, "O122": -0.85, "O225": -0.77}}, "end": {"iao_charges": {"H271": 0.38, "O122": -0.9, "O225": -0.69}}}, "ends_in_HSE06": {"start": [{"atom": "H271", "bonds_angstrom": {"O122": 1.0}}, {"atom": "O122", "bonds_angstrom": {"H271": 1.0, "Al178": 1.831, "Al183": 1.832}, "bond_angles_degrees": [105.9, 116.9, 133.1]}, {"atom": "O225", "bonds_angstrom": {"Al146": 1.895, "Ga7": 1.896, "In25": 2.241}, "bond_angles_degrees": [106.8, 117.3, 129.6]}], "end": [{"atom": "H271", "bonds_angstrom": {"O225": 0.992}}, {"atom": "O122", "bonds_angstrom": {"Al183": 1.763, "Al178": 1.779, "In25": 2.203}, "bond_angles_degrees": [112.1, 112.1, 119.9]}, {"atom": "O225", "bonds_angstrom": {"H271": 0.992, "Ga7": 1.918, "Al146": 1.964, "In25": 2.405}, "bond_angles_degrees": [85.4, 102.3, 107.0, 113.0, 114.9, 126.5]}]}, "near_atoms_in_HSE06_angstrom": {"start": {"H271": [-0.2, 0.11, 0.24], "O122": [-0.78, 0.76, 0.73], "O225": [0.99, -0.41, -0.64], "In25": [1.1, 1.82, -0.82], "Al146": [1.44, -1.53, 0.83], "O115": [-0.29, -2.19, 0.91], "Al178": [-2.49, 0.42, 0.17], "O264": [-2.28, -0.3, -1.4], "Al183": [-0.59, 1.66, 2.32], "Ga7": [1.29, -1.43, -2.21], "Ga14": [-1.82, -2.04, -1.72], "O106": [-0.64, 2.68, -1.65], "O262": [-2.98, -0.75, 1.33], "O133": [3.11, -0.84, 0.89], "O84": [-0.16, -2.66, -2.17], "O220": [0.85, 1.29, 3.22], "O117": [1.74, 1.6, -2.8], "O113": [1.74, -3.24, 0.27], "O205": [-0.41, 3.28, 1.74], "O101": [-3.19, 1.99, -0.11], "O199": [-2.0, 1.04, 3.15], "O119": [3.03, -2.12, -1.92], "Zn44": [-3.48, -0.14, -3.15], "O104": [-2.75, -0.07, -5.68]}, "top, those over 0.1 Å from the start": {"H271": [0.0, 0.0, 0.0], "O122": [-0.68, 0.74, 0.66], "In25": [1.04, 1.88, -0.77], "Al178": [-2.39, 0.43, 0.16]}, "end, those over 0.1 Å from the start": {"H271": [-0.05, -0.53, -0.82], "O122": [-0.51, 0.89, 0.79], "O225": [0.94, -0.59, -0.79], "In25": [0.91, 1.81, -0.63], "Al178": [-2.15, 0.46, 0.26], "O264": [-1.75, -0.31, -1.26], "Al183": [-0.52, 1.73, 2.35], "Ga7": [1.32, -1.62, -2.36], "O84": [-0.17, -2.76, -2.24], "O220": [0.9, 1.37, 3.31], "O117": [1.67, 1.61, -2.6], "O205": [-0.34, 3.37, 1.8], "O101": [-3.09, 1.94, -0.08], "Zn44": [-3.5, -0.18, -3.46], "O104": [-2.84, -0.1, -5.59]}}, "run_times": ["r²SCAN relaxation in our DFT code (270 atoms): 71 s on 16 vCPUs (AMD EPYC).", "r²SCAN single point with a search for lower states in our DFT code, 4 runs (270 to 271 atoms): 121 to 170 s each on 16 vCPUs (AMD EPYC).", "sketches of the reaction's routes from a model of springs: 3 s on 2 vCPUs (AMD EPYC).", "searches for saddles and their ends with a learned potential, and not DFT (271 atoms): 10 s on one shared H100.", "r²SCAN single point in our DFT code, 2 runs (271 atoms): 39 to 41 s each on 16 vCPUs (AMD EPYC).", "r²SCAN relaxation of a reaction's end in our DFT code, 4 runs (271 atoms): 73 to 130 s each on 16 vCPUs (AMD EPYC).", "r²SCAN elastic band in our DFT code (271 atoms): 646 s on 16 vCPUs (AMD EPYC).", "HSE06 relaxation in our DFT code (270 atoms): 19 s on one H200.", "HSE06 single point with a search for lower states in our DFT code, 3 runs (270 to 271 atoms): 35 to 49 s each on one H200.", "HSE06 relaxation of a reaction's end in our DFT code, 2 runs (271 atoms): 15 to 16 s each on one H200.", "HSE06 elastic band in our DFT code (271 atoms): 79 s on one H100.", "HSE06 single point with a search for lower states in our DFT code (271 atoms): 39 s on one H100.", "HISS single point with a search for lower states in our DFT code, 2 runs (271 atoms): 51 s each on one H200.", "HISS single point with a search for lower states in our DFT code, 2 runs (270 to 271 atoms): 58 to 63 s each on one H100.", "r²SCAN displacements of hydrogen in our DFT code, 3 runs (271 atoms): 136 to 152 s each on 16 vCPUs (AMD EPYC)."]}